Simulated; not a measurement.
{"formula": "SrAl2O4", "space_group": "P6_3", "property": "point defect", "of": {"defect": "interstitial H"}, "method": {"name": "HSE06 supercell at one k-point, with the atoms held where r²SCAN left them after a search in PBEsol, and corrected for its size", "program": "VASP 6.6.1, with our DFT code for the band gap and the permittivities, and pydefect 0.10.1 for the correction", "known_error": "Hydrogen's levels were 0.09 eV from measured ones on average in eight semiconductors, though in wide gaps it came out deep where a shallow state is also seen."}, "notes": ["Charges from +1 to −1 were calculated, in a supercell of 126 atoms whose images lie 12.2 Å apart. There, at one mean-value k-point, away from Γ, VASP relaxed eleven defect structures with PBEsol, and then, with r²SCAN, the best at each charge that the defect held. A relaxation stops, often at its first step in the second functional, once it is predicted to gain under 4 meV more in the first or 8 meV in the second, and that gain is counted. One that runs out of steps may have up to 50 meV left. The size correction (after Kumagai and Oba) uses a static permittivity of 10.0 to 10.1 by axis.", "Only its likeliest places were calculated, so a lower one may have been missed. Only the nearest neighbours are listed, so longer bonds may be left out.", "The remaining notes are on the crystal's structure and ground state.", "A real form can lie above another if it is made at high pressure or temperature. DFT can also misrank two forms, as r²SCAN puts rutile above anatase, and hcp Co above bcc.", "The gap in r²SCAN is typically 20 to 30% too narrow, by our tests."], "caution": "Some of these results are doubtful; see the notes after them.", "values": {"host_band_gap_eV": 5.83, "stable_charges": [1, -1], "transition_levels": [{"charges": "+1/-1", "above_valence_band_eV": 4.02, "below_conduction_band_eV": 1.81}]}, "structure": {"cell": {"a": 8.905, "c": 8.401}, "sites": [["Sr", "2a", 0, 0, 0], ["Sr", "2b", "1/3", "2/3", 0.0163], ["Sr", "2b", "1/3", "2/3", 0.478], ["Al", "6c", 0.016, 0.3391, 0.3122], ["Al", "6c", 0.0201, 0.3364, 0.7045], ["O", "6c", 0.0935, 0.5514, 0.2397], ["O", "6c", 0.0948, 0.3677, 0.5079], ["O", "6c", 0.1113, 0.231, 0.2202], ["O", "6c", 0.2081, 0.418, 0.8214]], "relaxed_in": "r²SCAN", "starting_structure": "a calculated one from the Materials Project"}, "ground_state": {"method": "r²SCAN", "program": "our DFT code", "energy_above_hull_meV_per_atom": 7, "magnetic_order": "none"}, "notes_on_the_results": {"notes": ["VASP then ran HSE06 on three of the defect's structures and on the perfect cell, with the atoms held. Those are the states that were stable in r²SCAN or might become so, and the hybrid hasn't tested any other charge. The valence-band top is the perfect cell's highest level, moved by r²SCAN's step from its k-point to the true top, and the gap of 5.8 eV is HSE06's by our DFT code.", "As the Fermi level rises through the gap, the defect's charge goes from +1 to −1. (+1/−1) lies 4.02 eV above the valence-band top and 1.81 eV below the conduction-band bottom. It takes more than one electron at once (negative U), and there the charge 0 lies 1.11 eV higher.", "Counting from the valence-band top, the study from r²SCAN's energies, in the same gap, has (+1/−1) at 3.93 eV.", "At a charge of +1, it has 1 O at 1.00 Å. At a charge of −1, it has 1 Al at 1.87 Å.", "HSE06 often makes so wide a gap too narrow, by a few tenths of an eV or, in the widest, by over 2 eV, so levels may lie further from one edge or both than is given, and one just inside the true gap may be missed.", "The remaining notes are on the crystal's structure and ground state.", "The crystal lies 7 meV per atom above another structure of this formula, a measured one (COD 2002284) in space group P2_1."]}, "run_times": {"this_property": ["Our DFT code, r²SCAN single point (42 atoms, 3×3×3 k-mesh): 24 s on 4 vCPUs (AMD EPYC).", "Our DFT code, HSE06 single point (42 atoms, 3×3×3 k-mesh): 2.6 min on 16 vCPUs (AMD EPYC).", "Our DFT code, r²SCAN single point with band energies (42 atoms, 4×4×4 k-mesh, bands at 4 k-points): 15 s on 16 vCPUs (AMD EPYC).", "Our DFT code, r²SCAN DFPT Γ-point phonons, permittivity and Born charges with their ground state (42 atoms, 3×3×3 k-mesh, further k-points of its own for the field's response): 3.4 min on 16 vCPUs (AMD EPYC).", "pydefect, finite-size charge corrections, 13 runs: 2 to 3 s each on 4 vCPUs (AMD EPYC), summing to 32 s.", "Its runs, timed or not, include those on the perfect crystal, and the semilocal search for the defect's structures."]}}